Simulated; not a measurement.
{"material": "amorphous SiO₂", "defect": "Ce in place of Si", "method": "These results are calculated by density functional theory, in the hybrid HSE06 unless a key names another functional. The film is modelled by 6 periodic cells, with no surface, which were chosen from 12 for a low energy, a wide gap and few dangling bonds. First the learned potential PET-MAD-S 1.6 quenched them from the melt at about 80 K/ps, with springs to keep hot anions from pairing. r²SCAN then aged each by keeping whichever of over 100 local disturbances lowered it, and r²SCAN+rVV10 relaxed it to zero stress. Plain r²SCAN then relaxed its atoms once more. Each site is a random Si atom of a cell. The film only relaxes about the defect, and isn't melted or annealed with it, so an impurity that was there during growth may be bonded otherwise. Our plane-wave PAW DFT code relaxed each charge at fixed volume and spin, first in r²SCAN (500 eV) from distorted starts and from the neighbouring charges' structures, and then in HSE06 (450 eV) from the best of those, at the k-point (¼, ¼, ¼), with Γ too for the band edges. Spin–orbit coupling and zero-point motion are left out. Charged cells have Kumagai and Oba's correction, and vertical levels that of Gake et al., both in our own code, with the film's dielectric constants from perturbation theory in r²SCAN, at Γ in one to three of its cells.", "known_error": "In our tests, mostly on vacancies, H and main-group guests in oxides and nitrides, a site's thermodynamic level in HSE06 moved by 0.05 eV in VASP at the same structures (root mean square), by 0.2 in a cell four times as large, and by 0.2 with 60% more starts, which moved a mean of six sites by 0.1. Most hardly moved, and a few by 1 eV or more. Those starts moved HSE06's vertical levels by 0.4 eV, and formation energies in both HSE06 and r²SCAN by 0.2, apart from two sites in Si₃N₄. Where we compared them, HSE06's gaps of such cells lay from about 1.5 eV under measured ones (SiO₂ and AlN) to about 1 over (Nb₂O₅), so whether a level near an edge is in a real film's gap isn't settled.", "check_against_measurements": "In HSE06, eleven vertical levels in amorphous oxides were 0.9 eV from measured absorption, photoemission and detrapping energies (root mean square), which misses our bar of 0.6, though an absorption also has the attraction that these leave out. The error in a change was 1.2 eV, against 2.1 for predicting none. HSE06's thermodynamic levels in two silicate glasses failed against redox potentials in melts: under 80% of pairs were in order, and changes were worse than predicting none. A melt compensates each charge and these cells don't, and the errors follow the defect's charge, by about 1 eV for each unit.", "warnings": ["Some of these results are doubtful; see the notes after them."], "definitions": "A level is the Fermi level at which two relaxed charges are equal in energy, whatever barrier lies between them. A vertical level keeps the atoms of its first charge, and has no attraction between electron and hole. Each method's edges are its own highest filled and lowest empty levels of the same cell with nothing added. They can be tail states, and they and the film's own traps can lie on the miscoordinated atoms that a fast quench leaves. U is the level at which a charge gains an electron less that at which it loses one. It is given only at sites where every carrier is on or beside the defect, and the spin on the Ce changes in both steps with no bond between anions made or broken, so its mean needn't be the difference of the mean levels. A carrier counts as spread if under about half of it lies in a sphere of 15 atoms' volume. So small a cell can't hold a shallow, hydrogen-like state. A state with no unpaired electron is spin-restricted. Each method has its own state of each charge, which is the lowest that it found, except that one with a spread carrier has to be 0.7 eV lower to count, and one with a carrier trapped elsewhere 0.5 eV. Charges that weren't tried can be lower, as the film itself can trap further carriers. A bond is any contact within 0.45 Å of the covalent radii's sum that no third atom bridges at over 80°. Formation energies have the Fermi level at the method's own valence edge, and exchange atoms with fcc Ce and Si. They leave out what the glass itself gained, where undoing the defect shows a gain. If the Ce held all the change, its formal valence would be the charge plus 4. An atom's spin or share is that in its Voronoi cell.", "charges_tried": ["+1", "0", "−1"], "site": "1 of 6", "place_angstrom": [5.08, 9.95, 10.34], "bonds_of_the_Si_that_was_there_in_r2scan": "O at 1.59, O at 1.61, O at 1.62, O at 1.63 Å", "the_host_cells_atoms_by_number_of_bonds_in_r2scan": {"O": {"2": 72}, "Si": {"4": 36}}, "structure_before_relaxing_made_from_the_r2scan_host": {"lattice_angstrom": [[11.376, -0.183, 0.083], [-0.183, 11.779, 0.377], [0.083, 0.377, 11.96]], "positions_angstrom": {"O1": [1.97, 9.82, 11.91], "O2": [2.3, 9.64, 4.19], "O3": [10.48, 2.21, 10.49], "O4": [1.3, 4.61, 3.98], "O5": [5.87, 3.27, 6.01], "O6": [4.55, 8.43, 3.78], "O7": [4.61, 11.02, 4.01], "O8": [11.03, 9.3, 10.87], "O9": [1.16, 7.24, 3.78], "O10": [1.61, 10.75, 9.49], "O11": [3.93, 6.27, 11.7], "O12": [4.97, 10.13, 6.44], "O13": [10.45, 5.49, 7.13], "O14": [9.49, 6.19, 12.12], "O15": [6.29, 6.56, 4.25], "O16": [8.74, 8.62, 4.32], "O17": [3.85, 6.69, 9.14], "O18": [0.23, 9.35, 2.57], "O19": [5.28, 1.68, 1.22], "O20": [6.49, 10.69, 10.13], "O21": [9.2, 9.83, 6.56], "O22": [8.81, 4.47, 2.39], "O23": [4.32, 10.02, 8.95], "O24": [0.41, 2.1, 4.07], "O25": [6.4, 5.69, 6.76], "O26": [2.71, 11.08, 7.15], "O27": [5.01, 6.68, 1.91], "O28": [6.47, 3.86, 8.61], "O29": [10.86, 10.85, 0.69], "O30": [0.01, 9.15, 5.22], "O31": [6.12, 5.9, 10.27], "O32": [1.33, 6.48, 8.06], "O33": [1.57, 1.25, 7.79], "O34": [4.58, 4.18, 1.63], "O35": [8.68, 10.7, 11.4], "O36": [2.53, 0.57, 12.23], "O37": [7.26, 2.81, 3.79], "O38": [0.4, 1.68, 1.44], "O39": [8.39, 0.94, 9.36], "O40": [8.34, 3.88, 6.79], "O41": [9.13, 7.06, 2.36], "O42": [0.98, 3.34, 6.29], "O43": [11.14, 4.56, 11.08], "O44": [3.51, 9.99, 1.9], "O45": [5.22, 8.38, 10.73], "O46": [10.27, 3.97, 5.01], "O47": [10.62, 11.44, 3.35], "O48": [2.98, 8.46, 7.41], "O49": [6.85, 8.41, 2.46], "O50": [8.49, 4.7, 10.19], "O51": [8.59, 6.02, 5.35], "O52": [1.84, 8.19, 9.87], "O53": [10.85, 8.11, 7.69], "O54": [10.34, 6.46, 9.56], "O55": [6.0, 0.86, 5.24], "O56": [10.48, 1.89, 7.87], "O57": [2.49, 5.82, 1.98], "O58": [6.36, 3.37, 11.1], "O59": [7.77, 2.43, 1.17], "O60": [2.82, 2.29, 1.79], "O61": [9.56, 1.97, 2.91], "O62": [0.11, 10.85, 7.28], "O63": [9.08, 9.69, 2.03], "O64": [10.58, 11.65, 9.97], "O65": [0.95, 3.55, 8.92], "O66": [7.04, 0.82, 11.59], "O67": [11.23, 5.51, 2.11], "O68": [4.67, 2.54, 3.69], "O69": [4.29, 10.86, 11.42], "O70": [7.08, 10.49, 5.05], "O71": [1.66, 2.88, 11.32], "O72": [7.17, 8.11, 6.27], "Si73": [8.43, 8.43, 2.76], "Si74": [10.99, 1.27, 2.9], "Si75": [2.52, 7.44, 8.6], "Si76": [9.83, 5.47, 10.72], "Si77": [10.29, 10.69, 11.25], "Si78": [1.83, 1.63, 0.7], "Si79": [6.75, 4.14, 7.05], "Si80": [5.96, 2.37, 4.67], "Si81": [9.43, 4.84, 6.08], "Si82": [3.73, 9.78, 3.46], "Si83": [5.6, 11.08, 5.29], "Si84": [8.33, 2.94, 2.59], "Si85": [7.11, 6.62, 5.65], "Si86": [11.09, 6.58, 8.14], "Si87": [2.96, 10.51, 0.49], "Si88": [1.41, 11.43, 8.04], "Si89": [4.35, 2.66, 2.11], "Si90": [10.75, 9.39, 6.72], "Si91": [0.4, 3.38, 10.44], "Si92": [3.75, 9.9, 7.46], "Si93": [4.8, 6.82, 10.46], "Si94": [0.4, 3.55, 4.8], "Si95": [1.25, 9.54, 10.5], "Si96": [0.92, 8.83, 3.95], "Si97": [9.98, 1.26, 9.28], "Si98": [6.57, 1.88, 0.26], "Si99": [9.66, 5.68, 1.75], "Si100": [1.19, 5.85, 2.94], "Si101": [0.66, 2.57, 7.66], "Si102": [8.03, 9.31, 5.59], "Si103": [5.67, 7.51, 3.1], "Si104": [7.53, 11.69, 10.82], "Si105": [10.56, 10.31, 2.19], "Si106": [3.94, 5.63, 1.33], "Si107": [6.88, 4.48, 10.05], "Ce108": [5.08, 9.95, 10.34]}}, "gap_in_hse06_ev": 7.56, "gap_in_r2scan_ev": 6.42, "levels": [{"charges": "+1/0", "above_valence_edge_in_hse06_ev": 0.49, "below_conduction_edge_in_hse06_ev": 7.07, "above_valence_edge_in_r2scan_ev": -0.09, "notes_on_hse06": ["Here the spin changes on the atoms beside the Ce, and hardly on the Ce itself."]}, {"charges": "0/−1", "above_valence_edge_in_hse06_ev": 4.81, "below_conduction_edge_in_hse06_ev": 2.76, "above_valence_edge_in_r2scan_ev": 4.28}], "vertical_levels": [{"from_charge": "+1", "to_charge": "0", "above_valence_edge_in_hse06_ev": 2.35, "below_conduction_edge_in_hse06_ev": 5.22}, {"from_charge": "0", "to_charge": "+1", "above_valence_edge_in_hse06_ev": -0.36, "below_conduction_edge_in_hse06_ev": 7.92, "notes_on_hse06": ["Here it lies within the valence band."]}, {"from_charge": "0", "to_charge": "−1", "above_valence_edge_in_hse06_ev": 6.14, "below_conduction_edge_in_hse06_ev": 1.42}, {"from_charge": "−1", "to_charge": "0", "above_valence_edge_in_hse06_ev": 3.5, "below_conduction_edge_in_hse06_ev": 4.07}], "states_in_hse06": [{"charge": "+1", "unpaired_electrons": 1, "carriers": "on or beside the defect", "lowest_of_the_charges_tried_at_fermi_levels": "below 0.49 eV", "formation_energy_in_r2scan_ev": -0.01, "correction_included_in_hse06_ev": 0.64, "bonds_of_the_added_Ce": "O at 2.03, O at 2.04, O at 2.06, O at 2.34, O at 2.76 Å", "atoms_with_most_spin": [{"atom": "O23", "spin": 0.79, "from_the_added_atom_angstrom": 2.3, "bonds": "Si at 1.69, Ce at 2.34 Å"}, {"atom": "O10", "spin": 0.14, "from_the_added_atom_angstrom": 3.9, "bonds": "Si at 1.63, Si at 1.65 Å"}], "other_minima": [{"uncorrected_energy_over_this_in_hse06_ev": 0.05, "unpaired_electrons": 1}, {"uncorrected_energy_over_this_in_hse06_ev": 0.2, "unpaired_electrons": 1}], "unpaired_electrons_tried_in_either_method": [1], "starts": {"HSE06": 4, "r²SCAN": 10}, "largest_force_ev_per_angstrom": 0.051, "relaxed_positions_of_atoms_that_moved_over_0.15_angstrom": {"O1": [2.42, 10.18, 11.58], "O2": [2.36, 9.22, 4.3], "O3": [10.79, 2.36, 10.63], "O5": [5.91, 3.09, 6.03], "O6": [4.52, 8.72, 2.91], "O7": [4.39, 10.97, 4.17], "O8": [11.28, 9.4, 10.93], "O9": [0.93, 7.08, 3.83], "O10": [1.68, 10.64, 9.13], "O11": [3.79, 5.9, 11.72], "O13": [10.21, 5.9, 6.97], "O14": [9.48, 6.0, 12.07], "O15": [5.98, 6.86, 4.23], "O16": [8.66, 8.44, 4.26], "O17": [3.55, 6.29, 9.14], "O20": [6.69, 10.95, 10.07], "O21": [9.06, 9.9, 6.38], "O23": [4.0, 10.52, 8.84], "O24": [0.31, 2.1, 4.23], "O25": [6.22, 5.59, 6.6], "O26": [2.47, 10.85, 6.73], "O27": [5.1, 6.57, 1.71], "O28": [6.46, 3.73, 8.52], "O29": [10.99, 10.83, 0.81], "O31": [5.96, 5.6, 10.21], "O32": [1.05, 6.68, 8.13], "O33": [1.75, 1.24, 7.56], "O34": [4.57, 4.11, 1.81], "O35": [8.88, 10.71, 11.37], "O36": [2.25, 0.96, 11.93], "O38": [0.34, 1.88, 1.55], "O39": [8.68, 1.14, 9.54], "O41": [9.34, 7.07, 2.21], "O42": [1.06, 3.47, 6.34], "O43": [11.2, 4.83, 10.57], "O44": [2.76, 10.58, 2.15], "O45": [5.0, 7.97, 10.59], "O48": [3.08, 8.37, 7.56], "O49": [6.97, 8.26, 2.2], "O51": [8.32, 5.89, 5.09], "O52": [2.02, 8.21, 9.98], "O53": [10.71, 8.41, 7.81], "O54": [9.95, 6.67, 9.47], "O55": [6.15, 0.72, 5.18], "O56": [10.72, 2.0, 8.02], "O58": [6.39, 3.13, 11.01], "O62": [-0.1, 11.07, 7.14], "O64": [10.86, 11.78, 10.13], "O65": [1.37, 3.44, 8.99], "O66": [7.29, 0.77, 11.76], "O67": [11.32, 5.38, 1.97], "O68": [4.68, 2.35, 3.76], "O69": [4.46, 11.46, 12.13], "O70": [6.88, 10.21, 4.86], "O71": [1.68, 3.47, 11.61], "Si75": [2.42, 7.34, 8.66], "Si76": [9.73, 5.51, 10.57], "Si77": [10.48, 10.76, 11.33], "Si78": [1.74, 1.93, 0.77], "Si81": [9.32, 4.97, 5.98], "Si82": [3.51, 9.87, 3.38], "Si85": [6.91, 6.58, 5.53], "Si86": [10.83, 6.84, 8.12], "Si87": [2.82, 11.03, 0.62], "Si88": [1.34, 11.45, 7.73], "Si90": [10.61, 9.53, 6.67], "Si91": [0.61, 3.63, 10.41], "Si92": [3.59, 9.88, 7.33], "Si93": [4.58, 6.4, 10.4], "Si95": [1.44, 9.64, 10.39], "Si96": [0.86, 8.68, 4.03], "Si97": [10.26, 1.4, 9.44], "Si101": [0.91, 2.61, 7.68], "Si102": [7.94, 9.17, 5.49], "Si103": [5.65, 7.58, 2.82], "Si104": [7.78, 11.82, 10.87], "Si107": [6.85, 4.28, 9.98], "Ce108": [5.07, 9.98, 10.85]}}, {"charge": "0", "unpaired_electrons": 0, "lowest_of_the_charges_tried_at_fermi_levels": "above 0.49 eV and below 4.81 eV", "formation_energy_in_r2scan_ev": -0.1, "bonds_of_the_added_Ce": "O at 2.04, O at 2.07, O at 2.09, O at 2.12, O at 2.82 Å", "unpaired_electrons_tried_in_either_method": [0], "starts": {"HSE06": 3, "r²SCAN": 9}, "largest_force_ev_per_angstrom": 0.032, "relaxed_positions_of_atoms_that_moved_over_0.15_angstrom": {"O1": [2.36, 10.2, 11.51], "O2": [2.36, 9.31, 4.24], "O3": [10.84, 2.36, 10.67], "O5": [5.93, 3.04, 6.04], "O6": [4.49, 8.65, 2.93], "O7": [4.46, 11.0, 3.99], "O8": [11.23, 9.38, 10.98], "O9": [0.99, 7.11, 3.79], "O10": [1.45, 10.64, 9.1], "O11": [3.81, 5.83, 11.7], "O12": [4.91, 9.98, 6.34], "O13": [10.19, 5.91, 6.97], "O14": [9.51, 5.97, 12.07], "O15": [5.97, 6.81, 4.22], "O16": [8.67, 8.38, 4.26], "O17": [3.55, 6.32, 9.14], "O20": [6.73, 11.02, 9.99], "O21": [9.07, 9.86, 6.35], "O23": [4.15, 10.28, 8.78], "O24": [0.32, 2.11, 4.23], "O25": [6.23, 5.55, 6.6], "O26": [2.53, 10.85, 6.78], "O27": [5.11, 6.52, 1.71], "O28": [6.47, 3.69, 8.53], "O29": [10.95, 10.86, 0.82], "O31": [5.96, 5.59, 10.18], "O32": [1.05, 6.64, 8.12], "O33": [1.74, 1.22, 7.52], "O34": [4.57, 4.07, 1.83], "O35": [8.85, 10.71, 11.39], "O36": [2.2, 0.96, 11.93], "O38": [0.34, 1.9, 1.56], "O39": [8.69, 1.21, 9.62], "O41": [9.35, 7.06, 2.17], "O42": [1.04, 3.48, 6.36], "O43": [11.22, 4.83, 10.53], "O44": [2.8, 10.54, 2.03], "O45": [5.02, 7.94, 10.67], "O46": [10.32, 4.11, 5.07], "O48": [3.03, 8.31, 7.46], "O49": [6.97, 8.22, 2.22], "O51": [8.31, 5.86, 5.09], "O53": [10.73, 8.42, 7.79], "O54": [9.95, 6.68, 9.46], "O55": [6.14, 0.66, 5.16], "O56": [10.72, 2.01, 8.06], "O58": [6.39, 3.14, 11.03], "O60": [2.85, 2.16, 1.9], "O62": [-0.07, 11.09, 7.0], "O64": [10.81, 11.78, 10.16], "O65": [1.41, 3.41, 9.0], "O66": [7.28, 0.76, 11.79], "O67": [11.32, 5.36, 1.99], "O68": [4.67, 2.33, 3.78], "O69": [4.42, 11.55, 11.95], "O70": [6.92, 10.19, 4.8], "O71": [1.7, 3.49, 11.64], "Si73": [8.51, 8.32, 2.67], "Si76": [9.74, 5.5, 10.55], "Si77": [10.45, 10.75, 11.35], "Si78": [1.73, 1.93, 0.77], "Si80": [6.01, 2.2, 4.68], "Si81": [9.32, 4.96, 5.99], "Si82": [3.53, 9.88, 3.3], "Si83": [5.54, 10.93, 5.19], "Si85": [6.9, 6.55, 5.53], "Si86": [10.84, 6.84, 8.11], "Si87": [2.83, 11.04, 0.51], "Si88": [1.35, 11.42, 7.7], "Si89": [4.37, 2.53, 2.21], "Si90": [10.63, 9.52, 6.62], "Si91": [0.65, 3.64, 10.42], "Si92": [3.66, 9.82, 7.33], "Si93": [4.59, 6.42, 10.41], "Si95": [1.38, 9.65, 10.34], "Si97": [10.27, 1.42, 9.49], "Si101": [0.91, 2.59, 7.69], "Si102": [7.94, 9.15, 5.47], "Si103": [5.64, 7.54, 2.81], "Si104": [7.77, 11.83, 10.88], "Si106": [3.95, 5.47, 1.33], "Si107": [6.85, 4.27, 9.98], "Ce108": [5.02, 10.03, 10.61]}}, {"charge": "−1", "unpaired_electrons": 1, "carriers": "on or beside the defect", "lowest_of_the_charges_tried_at_fermi_levels": "above 4.81 eV", "formation_energy_in_r2scan_ev": 4.18, "correction_included_in_hse06_ev": 0.23, "bonds_of_the_added_Ce": "O at 2.15, O at 2.20, O at 2.21, O at 2.25, O at 3.05 Å", "atoms_with_most_spin": [{"atom": "Ce108", "spin": 0.99}], "unpaired_electrons_tried_in_either_method": [1], "starts": {"HSE06": 2, "r²SCAN": 10}, "largest_force_ev_per_angstrom": 0.038, "relaxed_positions_of_atoms_that_moved_over_0.15_angstrom": {"O1": [2.26, 10.24, 11.58], "O2": [2.36, 9.31, 4.21], "O3": [10.96, 2.38, 10.73], "O5": [5.95, 3.02, 6.05], "O6": [4.49, 8.68, 2.89], "O7": [4.46, 10.99, 4.02], "O8": [11.18, 9.41, 10.96], "O9": [0.96, 7.12, 3.77], "O10": [1.4, 10.67, 9.11], "O11": [3.85, 5.74, 11.73], "O12": [4.9, 9.98, 6.37], "O13": [10.18, 5.95, 6.95], "O14": [9.52, 5.98, 12.06], "O15": [5.94, 6.85, 4.26], "O16": [8.68, 8.36, 4.28], "O17": [3.51, 6.33, 9.2], "O19": [5.39, 1.66, 1.35], "O20": [6.82, 11.23, 9.74], "O21": [9.07, 9.88, 6.35], "O23": [4.08, 10.27, 8.84], "O24": [0.32, 2.13, 4.27], "O25": [6.23, 5.53, 6.61], "O26": [2.52, 10.85, 6.79], "O27": [5.1, 6.49, 1.75], "O28": [6.51, 3.66, 8.53], "O31": [5.94, 5.58, 10.13], "O32": [1.04, 6.65, 8.13], "O33": [1.73, 1.25, 7.52], "O34": [4.53, 4.08, 1.93], "O36": [2.04, 0.99, 11.97], "O38": [0.31, 2.03, 1.61], "O39": [8.74, 1.4, 9.72], "O41": [9.35, 7.06, 2.19], "O42": [1.07, 3.53, 6.38], "O43": [11.24, 4.86, 10.51], "O44": [2.8, 10.6, 2.03], "O45": [5.01, 7.91, 10.76], "O46": [10.35, 4.14, 5.07], "O48": [3.01, 8.32, 7.48], "O49": [6.97, 8.21, 2.24], "O51": [8.29, 5.85, 5.08], "O53": [10.74, 8.44, 7.78], "O54": [9.94, 6.69, 9.45], "O55": [6.17, 0.64, 5.16], "O56": [10.76, 2.11, 8.12], "O58": [6.39, 3.18, 11.07], "O60": [2.84, 2.13, 1.93], "O61": [9.47, 1.94, 3.08], "O62": [-0.07, 11.12, 6.98], "O64": [10.78, 11.83, 10.15], "O65": [1.49, 3.44, 9.03], "O66": [7.21, 0.74, 11.73], "O67": [11.3, 5.34, 2.01], "O68": [4.63, 2.29, 3.83], "O69": [4.3, 11.78, 11.91], "O70": [6.9, 10.15, 4.82], "O71": [1.74, 3.58, 11.69], "O72": [7.2, 7.95, 6.31], "Si74": [10.96, 1.36, 3.04], "Si76": [9.75, 5.51, 10.54], "Si77": [10.4, 10.78, 11.33], "Si78": [1.7, 1.98, 0.8], "Si80": [6.0, 2.18, 4.68], "Si81": [9.33, 4.99, 5.99], "Si82": [3.53, 9.91, 3.27], "Si83": [5.52, 10.91, 5.22], "Si85": [6.89, 6.55, 5.55], "Si86": [10.84, 6.87, 8.11], "Si87": [2.78, 11.12, 0.49], "Si88": [1.35, 11.44, 7.71], "Si89": [4.36, 2.52, 2.25], "Si90": [10.63, 9.55, 6.62], "Si91": [0.72, 3.69, 10.44], "Si93": [4.59, 6.43, 10.44], "Si95": [1.35, 9.69, 10.37], "Si97": [10.32, 1.5, 9.55], "Si101": [0.95, 2.64, 7.72], "Si102": [7.94, 9.14, 5.49], "Si103": [5.62, 7.55, 2.83], "Si104": [7.76, 11.92, 10.77], "Si106": [3.94, 5.45, 1.35], "Si107": [6.85, 4.27, 9.99], "Ce108": [5.17, 10.11, 10.69]}}], "notes_on_the_results": {"warnings": ["HSE06 often shares a hole between two O in silica, as at five of our six sites of Al there, where spin resonance finds it on one."]}}